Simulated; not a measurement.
{"formula": "Ti2FeIr2AgAl2", "space_group": "P-4m2", "property": "magnetic ground state among collinear orders", "method": {"name": "r²SCAN", "program": "dft", "known_error": "On metals of V to Ni other than oxides and halides in our tests, it told rightly whether a magnet has a net moment or is an antiferromagnet in 82 of 96, made strong magnets' net moments 14% too large on average, and gave moments to 13 of 22 that have no magnetic order. Its competing phases and elements may have used any of our builds. Put on one zero, their energies agreed within 0.13 meV per atom in nine of ten, but about one magnetic run in fifty ended in another state."}, "notes": ["The moments are spins alone, and a site's is that within a sphere whose radius is about 0.4 of its atom's shortest bond.", "A label such as Ir2 counts that element's sites, in the structure's order.", "The values with spin–orbit coupling rest on a further run, with no atom moved and the spins started along c. All the others leave it out.", "r²SCAN puts the magnetic metals Cr, Fe and Co too low in energy beside many of their compounds, so one that has been made can seem unstable, most of all where that element is among its competing phases.", "Plain r²SCAN's moments in the antiferromagnetic metals that we tested were about right where the measured ones are large, but 1 to 2 μB too high where those are about 2 μB or less. Plain r²SCAN also gives moments, small or large, to many metals that have no magnetic order."], "caution": "Some of these results are doubtful; see the notes after them.", "structure": {"cell": {"a": 4.297, "c": 6.218}, "sites": [["Ti", "2g", 0, 0.5, 0.2344], ["Fe", "1a", 0, 0, 0], ["Ir", "1b", 0.5, 0.5, 0], ["Ir", "1d", 0, 0, 0.5], ["Ag", "1c", 0.5, 0.5, 0.5], ["Al", "2g", 0, 0.5, 0.7588]], "relaxed_in": "r²SCAN", "starting_structure": "a calculated one from the Open Quantum Materials Database"}, "values": {"magnetic_order": "antiferromagnetic", "kind_of_order_is_decided_in_this_method": true, "net_moment_μB_per_formula_unit": 0.0, "site_moments_μB": {"Fe": [2.06, -2.06], "Ir2": [0.09, -0.09]}, "with_spin_orbit": {"sizes_of_spin_moments_μB": {"Fe": 2.09}}, "without_it_on_the_same_k_points": {"sizes_of_spin_moments_μB": {"Fe": 2.07}}, "list_of_orders": [{"order": "the ground state's order (spins opposed in all of the Fe–Fe pairs at 4.29 Å and none at 6.22 Å)", "energy_meV_per_magnetic_atom": -39}, {"order": "parallel spins", "energy_meV_per_magnetic_atom": 0}, {"order": "spins opposed in all of the Fe–Fe pairs at 4.29 Å and all at 6.22 Å", "energy_meV_per_magnetic_atom": 9.7}, {"order": "spins opposed in none of the Fe–Fe pairs at 4.29 Å and all at 6.22 Å", "energy_meV_per_magnetic_atom": 46}]}, "ground_state": {"method": "r²SCAN", "program": "dft", "energy_above_hull_meV_per_atom": 90}, "notes_on_the_results": {"notes": ["By their coarse meshes of k-points, the list's energies can be several meV off.", "Spins are opposed in all of the Fe–Fe pairs at 4.30 Å and in none at 6.08 Å. The spins form alternating (110) layers, 3.0 Å apart.", "This is the lowest state found from 11 collinear starts. The list's distances and energies, per Fe, are from rougher runs with fewer k-points, on the structure relaxed from parallel spins. With the two compared states relaxed and with the full k-points, this state lies 49 meV per Fe below parallel spins. The list leaves out further states, from +109 up."]}}